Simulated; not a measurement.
{"what": "The passage of one O atom through graphene with no defect.", "series": ["Non-metal atoms through graphene with no defect (the atom changes)", "O atoms through openings in graphene (the opening changes)", "O atoms through sheets with no defect (the sheet changes)"], "method": "Plane-wave PAW DFT in VASP 6.6.1, with Gaussian smearing of 0.05 eV, and a correction of the energy for the cell's dipole. Structures, and every value that names no other method, are from r²SCAN+rVV10 on a shifted 2×2 k-mesh, at its own lattice constant. Structures, paths and vibrations are on quicker settings (450 eV, coarser grids and softer datasets), and the values under energies are single points at 500 eV. At each minimum and top the next lower total moment was tried too. So was the next higher, if the free guest and the empty sheet have that much, if moments were opposed, or if the gap for turning a spin was under 1.2 eV. Where a low-lying state had two or more unpaired electrons on separate atoms, one start with those opposed was tried as well. The values of HSE06+D3(BJ), rev-vdW-DF2, RPBE+D3(0) are single points at those structures, from r²SCAN+rVV10's lowest spin state and any of another total within 0.4 eV, and not their own minima or saddles. D3 is added by the library dftd3, with no three-body term. Each value under energies includes the change that r²SCAN+rVV10 gave on a shifted 4×4 k-mesh. The periodic cell is neutral, with one guest, and the sheet free-standing, with no substrate or field. Spin is collinear, with no spin–orbit coupling. Energies are static, with no zero-point or thermal terms, except where they say so.", "search": "The learned potential PET-MAD-S 1.6 proposed the structures: it dropped the atom on up to ten spots of each face (or of one, where they're alike) and put it at 16 random places in the sheet, all within 2.3 Å of the cell's middle, and relaxed 3 ways through, of which 1 had its minima relaxed in DFT. The minima and tops given here were then relaxed in r²SCAN+rVV10, with every atom free and the cell fixed, by our own optimiser. A hop's images were roughly relaxed across it, each with a spring to its proposed place, and its saddle was then converged with no spring. A saddle's order was tested only in the guest's own vibrations. The atom was also dropped on any of the usual sites that those lacked in r²SCAN+rVV10 itself, and straight over the potential's best landing if that lay within the sheet and no other drop had reached it. The path is the lowest over all those hops, which may be joined through copies by symmetry. Hops that looked far lower than the highest weren't climbed. No path was tried on which the atom stays behind in place of one of the sheet's, or carries one away, so a lower route may exist.", "lab_check": "This kind missed its only measured barrier: r²SCAN+rVV10 gives 4.2 eV for H through flat graphene, four times the 1.0 eV that one lab infers for it (Sun et al., arXiv:1912.09220), perhaps of another process. H's binding to graphene is within 3% of a value inferred from its lifetime on graphite, and Si's bond in graphene's vacancy within 4% of its imaged length. Six of seven observed sites or moments are right. The exception is H on h-BN, which is seen on B in a thin film, and here rests unbonded. Nothing is checked for the chalcogenides, or for a barrier at a defect.", "known_errors": "The search can miss a lower path or minimum. Two random cases that were searched again, harder and from another seed, gave the same within 1 meV, which is too few to say how often. The cell's size is still untested for atoms. The other functionals are at the main one's lattice constant, so part of their spread is strain. In graphene and h-BN, RPBE gains about 0.8 eV for each Å by which the sheet's bonds lengthen in all, which can be most of a low barrier, and rev-vdW-DF2 a third of that. ", "definitions": "A minimum counts if the guest has pulled none of the sheet's atoms from its place, or else only where no other was found. A landing is the lowest such one that an atom dropped from that side relaxed into, which can lie within the sheet, or any lower one on the paths at over 0.5 Å from the middle on that side, if the way from there has the same top. A barrier is the path's top over that landing, so it leaves out the energy to get away again afterwards. The binding energy is the free atom's and the empty sheet's, less that of the deepest minimum that counts, which needn't lie on the path. A height is over the sheet's middle plane, as that lies about the atom. ", "empty_sheet": {"cell": "C72", "lattice_constant_A": 2.456, "faces_are_alike": true, "widest_straight_channel_radius_to_the_nuclei_A": 1.42, "buckling_A": 0.02, "cell_moment_muB": 0}, "free_atom_moment_muB": {"r²SCAN+rVV10": 2.0, "HSE06+D3(BJ)": 2.0, "rev-vdW-DF2": 2.0, "RPBE+D3(0)": 2.0}, "outcome": "In r²SCAN+rVV10 the top lies 3.5 eV over the free atom, so a landed atom leaves the sheet more easily than it passes, unless leaving has as high a barrier, which wasn't calculated.", "energies": {"barrier_from_above_eV": {"r²SCAN+rVV10": 5.25, "HSE06+D3(BJ)": 5.25, "rev-vdW-DF2": 5.11, "RPBE+D3(0)": 5.23}, "binding_energy_eV": {"r²SCAN+rVV10": 1.79, "HSE06+D3(BJ)": 1.6, "rev-vdW-DF2": 2.18, "RPBE+D3(0)": 1.82}, "top_over_the_free_atom_eV": {"r²SCAN+rVV10": 3.45, "HSE06+D3(BJ)": 3.65, "rev-vdW-DF2": 2.93, "RPBE+D3(0)": 3.41}, "deepest_minimum_over_half_a_molecule_of_O₂_eV": {"r²SCAN+rVV10": 1.01, "HSE06+D3(BJ)": 1.08, "rev-vdW-DF2": 0.88, "RPBE+D3(0)": 1.06}, "top_over_half_a_molecule_of_O₂_eV": {"r²SCAN+rVV10": 6.26, "HSE06+D3(BJ)": 6.32, "rev-vdW-DF2": 5.99, "RPBE+D3(0)": 6.3}}, "agreement": {"barrier_from_above": "The 4 functionals span 0.14 eV (3% of r²SCAN+rVV10's value), and agree on the sign.", "binding_energy": "The 4 functionals span 0.58 eV (32% of r²SCAN+rVV10's value), and agree on the sign.", "top_over_the_free_atom": "The 4 functionals span 0.72 eV (21% of r²SCAN+rVV10's value), and agree on the sign."}, "the_guest's_vibrations_per_cm": {"about": "Harmonic, and negative where imaginary. The sheet is held still, so the top's lowest, which is taken as the one along the path, can be real. Those under about 100, or 200 for H, are within the noise.", "at_the_landing_from_above": [411, 526, 707], "at_the_top": [-460, 447, 1544]}, "what_zero_point_energy_would_add_to_the_barrier_eV": 0.02, "rates": {"about": "Passages a second of an atom at the upper landing, by harmonic transition-state theory with no tunnelling: the prefactor times exp(−barrier/kT). The prefactor has only the guest's own vibrations and zero-point energy, with the sheet held still and soft or imaginary modes taken as at least 50 cm⁻¹, so it's rough, by a factor of ten or more. It leaves out getting away on the far side, and the atom's leaving, pairing or etching the sheet by easier ways.", "at_25_C": {"log10_of_the_prefactor_per_s": 12.4, "log10_of_the_rate_per_s": {"r²SCAN+rVV10": -76.4, "HSE06+D3(BJ)": -76.4, "rev-vdW-DF2": -74.0, "RPBE+D3(0)": -76.0}, "spread_in_decades": 2.4}, "at_400_C": {"log10_of_the_prefactor_per_s": 12.7, "log10_of_the_rate_per_s": {"r²SCAN+rVV10": -26.6, "HSE06+D3(BJ)": -26.6, "rev-vdW-DF2": -25.6, "RPBE+D3(0)": -26.5}, "spread_in_decades": 1.0}}, "landing_from_above": {"height_A": 1.45, "nearest_neighbours_A": {"C": [1.46, 1.46]}, "moment_in_the_guest's_paw_sphere_muB": 0.0, "guest_bader_charge_e": -0.86, "largest_move_of_a_sheet_atom_A": 0.47, "cell_moment_muB": 0}, "top_of_the_path": {"height_A": 0.0, "nearest_neighbours_A": {"C": [1.25, 1.25]}, "moment_in_the_guest's_paw_sphere_muB": 0.0, "guest_bader_charge_e": -1.38, "largest_move_of_a_sheet_atom_A": 0.73, "sheet_bonds_opened": ["C–C from 1.42 to 2.47 Å"], "cell_moment_muB": 0, "energy_of_deforming_the_sheet_alone_eV": 7.97}, "path": {"about": "From above to below, in r²SCAN+rVV10 on the quicker settings and the coarser mesh. Energies count from the landing from above, and the images' include the smearing's entropy. Images are only roughly relaxed, on springs, and can lie a few per cent over a saddle. Of two humps in a hop that mirror each other only one was climbed.", "steps": [{"minimum_eV": 0.0, "height_A": 1.45, "nearest_neighbours_A": {"C": [1.46, 1.46]}}, {"hop": "climbed", "top_eV": 5.22, "images_height_A": [1.45, 1.33, 0.93, 0.53, 0.0, -0.62, -0.98, -1.32, -1.45], "images_eV": [0.0, 0.4, 1.76, 3.76, 5.22, 3.38, 1.56, 0.4, 0.0], "images_cell_moment_muB": [0.0, 0.0, 0.0, 0.0, 0.0, 0.0, 0.0, 0.0, 0.0]}, {"minimum_eV": 0.0, "height_A": -1.45, "nearest_neighbours_A": {"C": [1.46, 1.46]}}]}, "structures": {"about": "Cartesian positions in Å, from r²SCAN+rVV10, of the guest and then of 24 of the sheet's atoms about its way.", "cell": [[14.737, 0.0, 0.0], [-7.368, 12.762, 0.0], [0.0, 0.0, 14.0]], "empty": ["C 0.00 1.42 0.00", "C 1.23 0.71 0.01", "C -1.23 3.55 0.00", "C 0.00 2.84 0.00", "C 2.46 -2.84 0.00", "C 1.23 -0.71 0.01", "C 2.46 -1.42 0.01", "C 2.46 1.42 0.01", "C 3.68 0.71 0.01", "C 1.23 3.55 0.00", "C 2.46 2.84 0.01", "C 3.68 -0.71 0.01", "C -3.68 0.71 0.00", "C -2.46 -2.84 0.00", "C -1.23 -3.55 0.00", "C -3.68 -0.71 0.00", "C -2.46 -1.42 0.00", "C -2.46 1.42 0.00", "C -1.23 0.71 0.00", "C -2.46 2.84 -0.01", "C 0.00 -2.84 0.01", "C 1.23 -3.55 0.00", "C -1.23 -0.71 0.00", "C 0.00 -1.42 0.01"], "landing_from_above": ["O -0.61 -1.06 1.71", "C -0.01 1.42 0.16", "C 1.24 0.70 0.16", "C -1.23 3.55 -0.01", "C 0.00 2.84 0.04", "C 2.46 -2.84 0.03", "C 1.27 -0.70 0.20", "C 2.46 -1.41 0.05", "C 2.46 1.42 0.04", "C 3.69 0.71 -0.01", "C 1.23 3.55 0.01", "C 2.46 2.84 0.01", "C 3.69 -0.71 -0.02", "C -3.69 0.71 0.03", "C -2.47 -2.83 0.16", "C -1.22 -3.55 0.16", "C -3.69 -0.71 0.06", "C -2.49 -1.43 0.20", "C -2.46 1.43 0.06", "C -1.24 0.75 0.20", "C -2.46 2.84 -0.02", "C 0.01 -2.88 0.19", "C 1.23 -3.56 0.05", "C -1.27 -0.69 0.47", "C 0.04 -1.44 0.47"], "top_of_the_path": ["O -0.51 -0.88 0.03", "C -0.04 1.38 0.23", "C 1.21 0.65 -0.19", "C -1.25 3.55 0.34", "C -0.01 2.80 0.24", "C 2.56 -2.90 -0.70", "C 1.43 -0.77 -0.59", "C 2.62 -1.46 -0.69", "C 2.43 1.39 -0.22", "C 3.69 0.70 -0.34", "C 1.22 3.52 0.08", "C 2.44 2.81 -0.06", "C 3.78 -0.72 -0.50", "C -3.79 0.77 0.71", "C -2.44 -2.79 0.20", "C -1.20 -3.51 -0.16", "C -3.82 -0.67 0.67", "C -2.62 -1.38 0.57", "C -2.58 1.54 0.71", "C -1.38 0.85 0.64", "C -2.52 2.92 0.50", "C 0.11 -2.96 -0.53", "C 1.33 -3.64 -0.65", "C -1.58 -0.51 0.56", "C 0.35 -1.62 -0.50"]}, "run_times": ["r²SCAN+rVV10 relaxations of the perfect sheet's unit in VASP, at eight lattice constants (2 atoms): 292 s on 8 vCPUs (AMD EPYC).", "r²SCAN+rVV10 relaxation in VASP, with any trials of other spin states, 5 runs (72 to 73 atoms): 331 to 23,153 s each on 16 vCPUs (Intel Xeon).", "a search for resting places and paths, by the learned potential PET-MAD-S 1.6 (73 atoms): 253 s on 8 vCPUs (AMD EPYC).", "r²SCAN+rVV10 relaxation of one image across its path, in VASP, 7 runs (73 atoms): 755 to 2,085 s each on 16 vCPUs (AMD EPYC, Intel Xeon).", "r²SCAN+rVV10 search for a saddle in VASP, with the guest's vibrations and any trials of other spin states there (73 atoms): 2,268 s on 16 vCPUs (Intel Xeon).", "single points in VASP, with any trials of other spin states, by r²SCAN+rVV10, rev-vdW-DF2, RPBE+D3(0), 3 runs (72 to 73 atoms): 2,871 to 4,509 s each on 16 vCPUs (AMD EPYC, Intel Xeon).", "single points in VASP, with any trials of other spin states, by r²SCAN+rVV10, HSE06+D3(BJ), 3 runs (72 to 73 atoms): 2,359 to 3,172 s each on 32 vCPUs (AMD EPYC, Intel Xeon).", "single points in VASP, with any trials of other spin states, by r²SCAN+rVV10 (72 atoms): 470 s on 16 vCPUs (AMD EPYC).", "the guest's vibrations by finite differences, in r²SCAN+rVV10, in VASP (73 atoms): 487 s on 16 vCPUs (AMD EPYC).", "single points in VASP, with any trials of other spin states, by r²SCAN+rVV10, rev-vdW-DF2, RPBE+D3(0), 2 runs (1 to 2 atoms): 398 to 596 s each on 8 vCPUs (AMD EPYC).", "single points in VASP, with any trials of other spin states, by r²SCAN+rVV10, HSE06+D3(BJ), 2 runs (1 to 2 atoms): 380 to 462 s each on 8 vCPUs (AMD EPYC).", "single points in VASP, with any trials of other spin states, by r²SCAN+rVV10 (1 atoms): 135 s on 8 vCPUs (AMD EPYC).", "r²SCAN+rVV10 relaxation in VASP, with any trials of other spin states (2 atoms): 500 s on 8 vCPUs (AMD EPYC)."]}